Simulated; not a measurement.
{"formula": "ScMn2Al5", "space_group": "I4/mmm", "property": "relaxed structure and formation energy", "method": {"name": "r²SCAN", "program": "dft", "known_error": "On magnetic metals in our tests, it missed measured formation enthalpies by 0.08 eV per atom and volumes by 2% on average. Its competing phases and elements may have used any of our builds. Put on one zero, their energies agreed within 0.13 meV per atom in nine of ten, but about one magnetic run in fifty ended in another state."}, "notes": ["A learned potential took the relaxation's first steps, and DFT finished it. No distortion of lower symmetry was looked for, except any that an order of spins or orbitals brings, so the crystal may be unstable against one.", "The hull is built from a list of measured and predicted phases of these elements, in the same method. Most of those were relaxed by a learned potential and then loosely by DFT, which in a few left the potential's cell as it was.", "In our tests the cohesive energies of 22 transition metals missed by 0.4 eV per atom on average, and a compound carries its elements' errors in proportion.", "The states at the Fermi level are averaged over about 0.1 eV.", "A label such as Al1 counts that element's sites, in the structure's order.", "The formation energy is relative to hcp Sc (ferromagnetic in r²SCAN, unlike the real metal; the moments lower that metal by about 40 meV per Sc atom), antiferromagnetic δ-Mn (lower in r²SCAN than its usual form) and fcc Al.", "Our list of phases has no other structure of this formula, so none was compared.", "r²SCAN can give a metal moments that are too large, or that the real one lacks, and can choose the wrong order."], "values": {"formation_energy_eV_per_atom": -0.387, "energy_above_hull_meV_per_atom": 15, "cohesive_energy_eV_per_atom": 3.94, "band_gap_eV": 0.0, "states_at_fermi_level_per_eV_per_atom": 0.35, "unenhanced_sommerfeld_coefficient_mJ_per_K2_per_mol_of_atoms": 0.82, "density_g_per_cm3": 3.89, "volume_Å3_per_atom": 15.47, "magnetic_order": "antiferromagnetic", "kind_of_order_is_decided_in_this_method": true, "net_moment_μB_per_formula_unit": 0.0, "dimensions_of_bonding": 3, "is_polar": false, "nearest_neighbours_Å": {"Mn–Al": 2.59, "Sc–Al": 2.81}, "neighbours": {"Sc": "12 Al (4 at 2.81 and 8 at 2.92 Å) [cuboctahedron]", "Mn": "8 Al (4 at 2.59 and 4 at 2.74 Å) and 4 Mn at 2.82 Å [cuboctahedron]", "Al1": "4 Sc at 2.81 Å and 8 Al at 2.92 Å [cuboctahedron]", "Al2": "4 Mn (2 at 2.59 and 2 at 2.74 Å), 6 Al (4 at 2.81 and 2 at 2.92 Å) and 2 Sc at 2.92 Å [cuboctahedron]"}, "shortest_distances_of_other_pairs_Å": {"Sc–Mn": 3.8, "Sc–Sc": 3.98}, "lowest_mixture_of_other_formulas": [{"formula": "MnAl", "space_group": "P4/mmm", "share_of_atoms": 0.5, "formation_energy_eV_per_atom": -0.324, "structure_is_from": "the Materials Project"}, {"formula": "ScAl3", "space_group": "Pm-3m", "share_of_atoms": 0.5, "formation_energy_eV_per_atom": -0.481, "structure_is_from": "the Materials Project"}], "energy_above_that_mixture_meV_per_atom": 15}, "structure": {"cell": {"a": 3.977, "c": 15.648}, "sites": [["Sc", "2a", 0, 0, 0], ["Mn", "4e", 0, 0, 0.2425], ["Al", "2b", 0, 0, 0.5], ["Al", "8g", 0, 0.5, 0.1369]], "relaxed_in": "r²SCAN", "before_relaxation": {"source": "a calculated one from the Alexandria database", "space_group": "I4/mmm", "cell": {"a": 3.956, "c": 15.637}, "sites": [["Sc", "2a", 0, 0, 0], ["Mn", "4e", 0, 0, 0.2435], ["Al", "2b", 0, 0, 0.5], ["Al", "8g", 0, 0.5, 0.1407]]}}, "notes_on_the_results": {"notes": ["The relaxed crystal is itself among the listed phases, one from Alexandria."]}, "run_times": {"relaxation_and_ground_state": ["The learned potential PET-OMat, first guess at the structure, which DFT may not use (8 atoms): 10 s on 4 vCPUs (AMD EPYC).", "r²SCAN single point, 19 runs (spin-polarised): from 4 s (8 atoms, 64 k-points) to 84 s (32 atoms, 128 k-points, light settings) on 4 vCPUs, summing to 8.0 min.", "r²SCAN relaxation, 3 runs (spin-polarised): from 20 s (8 atoms, 400 k-points, 6 steps) to 99 s (16 atoms, 392 k-points, 5 steps) on 4 vCPUs (Intel Xeon), summing to 2.4 min.", "r²SCAN single point with band energies (16 atoms, 392 k-points, bands at 111 k-points, spin-polarised): 2.0 min on 4 vCPUs (Intel Xeon Platinum 8488C).", "Together these used 50 vCPU-minutes."]}}